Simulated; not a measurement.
{"formula": "NiNb2O6", "space_group": "P4_2/mnm", "property": "a calculation that gave no result", "of": {"calculation": "magnetocrystalline anisotropy", "settings": {"functional": "r2SCAN", "self-consistent": false}}, "method": {"name": "magnetocrystalline anisotropy, for the crystal as relaxed in r²SCAN+U (U = 2.4 eV on Ni)", "program": "dft"}, "notes": ["The remaining notes are on the crystal's structure and ground state.", "In our tests on oxides of divalent Mn or Ni, the gap in r²SCAN with a U was mostly too narrow, by up to 1.8 eV.", "r²SCAN+U can choose the wrong magnetic order, or give one to a crystal that really has none."], "structure": {"cell": {"a": 4.733, "c": 9.098}, "sites": [["Ni", "2a", 0, 0, 0], ["Nb", "4e", 0, 0, 0.3315], ["O", "4f", 0.3097, 0.3097, 0], ["O", "8j", 0.2976, 0.2976, 0.3262]], "relaxed_in": "r²SCAN+U (U = 2.4 eV on Ni)", "starting_structure": "a calculated one from the Materials Project"}, "ground_state": {"method": "r²SCAN+U", "program": "dft", "energy_above_hull_meV_per_atom": 30, "magnetic_order": "antiferromagnetic"}, "notes_on_the_results": {"notes": ["The anisotropy is not settled, since the spins' response to spin–orbit coupling comes out unstable. An unstable response may be the method's fault, or the calculated collinear order may be no minimum.", "The remaining notes are on the crystal's structure and ground state.", "The crystal lies 30 meV per atom above another structure of this formula, a measured one (COD 2002316) in space group Pbcn."]}, "run_times": {"this_calculation": ["r²SCAN single point with force-theorem magnetic anisotropy, stopped by an error, 3 runs (36 atoms, 45 k-points, spin-polarised): 2.0 to 2.7 min each on 16 vCPUs (AMD EPYC), summing to 6.9 min."]}}